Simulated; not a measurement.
{"formula": "Sc2HfTe4", "space_group": "C2/m", "property": "band gap", "method": {"name": "HSE06, without phonons or spin–orbit coupling, but for the values that name the coupling", "program": "dft", "known_error": "In our tests HSE06 closed several narrow gaps, of up to 0.3 eV, and an optical one of 0.75 eV. A zero can also be false where the real crystal has a lower symmetry."}, "notes": ["The calculation keeps the crystal's symmetry, so it could miss a gap that needs orbitals or charges to order, or atoms to pair."], "structure": {"cell": {"a": 14.907, "b": 4.108, "c": 7.251, "beta": 118.76}, "sites": [["Sc", "4i", 0.2484, 0, 0.2252], ["Hf", "2a", 0, 0, 0], ["Te", "4i", 0.1154, 0, 0.7773], ["Te", "4i", 0.3747, 0, 0.7019]], "relaxed_in": "r²SCAN+rVV10", "starting_structure": "a calculated one from the Alexandria database"}, "values": {"band_gap_eV": 0.0, "band_gap_with_spin_orbit_eV": 0.0}, "ground_state": {"method": "r²SCAN+rVV10", "program": "dft", "energy_above_hull_meV_per_atom": 24, "band_gap_eV": 0.0, "band_gap_with_spin_orbit_eV": 0.0, "magnetic_order": "none"}, "notes_on_the_results": {"notes": ["The valence and conduction bands overlap, by at least 0.47 eV.", "When HSE06 is made self-consistent with spin–orbit coupling, any gap is still under 0.05 eV."]}, "run_times": {"this_property": ["HSE06 single point with band energies (7 atoms, 80 k-points, bands at 6 k-points): 27 s on 16 vCPUs (AMD EPYC).", "HSE06+SOC single point with band energies (7 atoms, 80 k-points, bands at 3 k-points): 1.9 min on 32 vCPUs (AMD EPYC).", "Together these used 66 vCPU-minutes."]}}